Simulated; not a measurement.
{"series": "Single H atoms in oxygen vacancies in amorphous In–Ga–Zn oxide (In:Ga:Zn = 2:1:3)", "what_changes": "the site, named by the metals about the O that was taken out", "about": "These values are gathered from the members' own records, and the series may have further members that aren't given here. A pair of members is compared in the methods that have both. The methods disagree on it if two put it in opposite orders, each by more than any stated margin, and it's otherwise too close to tell if one is within that margin. Signs are counted likewise. A percentage is null where the mean size is within the margin. Agreement between methods doesn't show that they're right.", "quantities": [{"quantity": "the level (+1/−1) from the conduction edge, in eV"}, {"quantity": "the level (+1/−1) from the conduction edge once each charge has made the most downhill of its lowest few hops, if any, in eV"}, {"quantity": "the formation energy at charge +1, in eV"}, {"quantity": "the formation energy at charge −1, in eV"}, {"quantity": "the energy of filling the same site's vacancy from H₂, from charge 0 to +1, for each H and with electrons at the conduction edge, in eV", "methods_and_checks": ["Plane-wave PAW DFT, in periodic amorphous cells of about 72 metal atoms that a learned potential quenched and r²SCAN relaxed. r²SCAN found the structures, and the hybrids are single points there. DD-PBE0 has 1/ε∞ of exact exchange, and HISS is a double range-separated hybrid. \"HSE06, relaxed\" is no single point, but has each structure converged again in HSE06. At each charge DFT relaxed starting structures about the site, and for a full shell that stayed there a learned potential proposed more. The lowest form at the site was taken, which needn't be the lowest in the cell. Where hops were searched, it then settled, step by step, into any lower minimum that it reaches with its electrons kept, either over less than 0.2 eV or, if that minimum is no hop away, by a way no higher than its lowest hop. Values are for the settled form unless they say otherwise. Only forms with the H on metal were searched, and a hydroxyl beside trapped electrons may lie lower. Further electrons count as the defect's if a metal within 4.2 Å of the H has a good share of them, so their trap may be a new bond beside it. Some starts at −1 moved metals or an O by 1 to 3 Å to make room for one, and how fast such a form arises is unknown. The learned potential followed up only the first round of those starts, and only where that gave a new or lower form. A formation energy has the Fermi level at the conduction edge, counts O from ½O₂ and H from ½H₂ at rest, and has Kumagai and Oba's correction for a charge's images. A level (q/q′) is the Fermi level at which those charges tie. Levels are counted from the same method's conduction edge in the perfect cell, with its atoms at rest, so a negative one is in the gap and a positive one in the band. A site that has no such form, as one that traps nothing, has no value. From each method's conduction edge, 29 levels lay on average 0.57 eV higher in r²SCAN than in the RPA with G₀W₀'s edge, and 0.40 higher in HSE06 (19 and 14% of G₀W₀'s gap). DD-PBE0's and HISS's differed from the RPA's by 2 and 5% of it (root mean squares), though their gaps are 17% wider. In a larger sample r²SCAN's offset from the RPA was about 60% greater in Ga₂O₃ than in In-rich films, and HSE06's 35% (from seven and eight levels), so both probably understate a fall in levels with Ga. Shallow forms may ionise in a larger cell, and are commonest in films with little Ga. We found no measured thermodynamic level or formation energy of this defect in an amorphous film, so those and their trends with composition are unchecked. In crystalline ZnO, r²SCAN makes H on an O site a shallow donor, as is observed. Five of hydrogen's harmonic wavenumbers in crystalline ZnO and In₂O₃ were 5.3% from measured ones in r²SCAN (root mean square, with the stretches' anharmonicity taken out), which just misses our bar of 5%. This defect's two were 8% low and 5% high. HSE06's gap of amorphous InGaZnO₄ is 21% under measured ones, and DD-PBE0's and HISS's are 8 to 9% over."], "members": [{"member": "cell 1, site 112 (In2GaZn)", "r²SCAN": -0.48, "HSE06": -0.27, "DD-PBE0": 0.04, "HISS": -0.08, "HSE06, relaxed": -0.24}, {"member": "cell 1, site 117 (In2Zn)", "note": "The bare vacancy is shallow in r²SCAN.", "r²SCAN": -0.98, "HSE06": -0.82, "HISS": -0.73}, {"member": "cell 1, site 143 (InZn2)", "r²SCAN": -0.36, "HSE06": -0.13, "DD-PBE0": 0.19, "HISS": 0.03, "HSE06, relaxed": -0.1}, {"member": "cell 2, site 126 (In2Zn2)", "r²SCAN": -0.44, "HSE06": -0.2, "DD-PBE0": 0.12, "HISS": -0.03, "HSE06, relaxed": -0.16}, {"member": "cell 2, site 155 (InGaZn2)", "note": "The bare vacancy is shallow in r²SCAN.", "HSE06": 0.78, "DD-PBE0": 1.09, "HISS": 0.95, "HSE06, relaxed": 0.89}, {"member": "cell 2, site 161 (InGa2Zn)", "HSE06": -0.6, "DD-PBE0": -0.29, "HISS": -0.51, "HSE06, relaxed": -0.57}, {"member": "cell 3, site 121 (In2Zn2)", "r²SCAN": -0.33, "HSE06": -0.06, "DD-PBE0": 0.26, "HISS": 0.15, "HSE06, relaxed": -0.03}, {"member": "cell 3, site 151 (In3)", "r²SCAN": -0.67, "HSE06": -0.43, "DD-PBE0": -0.12, "HISS": -0.29, "HSE06, relaxed": -0.39}, {"member": "cell 4, site 109 (GaZn3)", "HSE06": -1.13, "DD-PBE0": -0.82, "HISS": -1.02}, {"member": "cell 4, site 84 (InGaZn2)", "r²SCAN": -1.11, "HSE06": -0.93, "DD-PBE0": -0.61, "HISS": -0.73, "HSE06, relaxed": -0.88}, {"member": "cell 5, site 106 (In2GaZn)", "r²SCAN": -0.92, "HSE06": -0.71, "DD-PBE0": -0.38, "HISS": -0.51, "HSE06, relaxed": -0.66}, {"member": "cell 5, site 154 (In3Zn)", "note": "The bare vacancy is shallow in r²SCAN.", "r²SCAN": -1.19, "HSE06": -1.01, "DD-PBE0": -0.71, "HISS": -0.91, "HSE06, relaxed": -0.97}, {"member": "cell 5, site 88 (InZn2)", "r²SCAN": -0.3, "HSE06": -0.13, "DD-PBE0": 0.2, "HISS": 0.05, "HSE06, relaxed": -0.09}, {"member": "cell 6, site 119 (In3Zn)", "note": "The bare vacancy is shallow in r²SCAN.", "r²SCAN": -0.61, "HSE06": -0.48, "DD-PBE0": -0.21, "HISS": -0.5, "HSE06, relaxed": -0.41}, {"member": "cell 6, site 136 (InZn3)", "HSE06": -0.5, "DD-PBE0": -0.18, "HISS": -0.29, "HSE06, relaxed": -0.48}, {"member": "cell 7, site 161 (In2Zn2)", "r²SCAN": -0.94, "HSE06": -0.64, "DD-PBE0": -0.32, "HISS": -0.38, "HSE06, relaxed": -0.62}, {"member": "cell 7, site 72 (InGaZn)", "r²SCAN": -1.35, "HSE06": -1.04, "DD-PBE0": -0.71, "HISS": -0.81, "HSE06, relaxed": -1.01}, {"member": "cell 7, site 80 (GaZn2)", "r²SCAN": -0.71, "DD-PBE0": -0.19, "HISS": -0.38, "HSE06, relaxed": -0.48}]}, {"quantity": "the energy of filling the same site's vacancy from H₂, from charge +2 to +1, for each H and with electrons at the conduction edge, in eV", "methods_and_checks": ["Plane-wave PAW DFT, in periodic amorphous cells of about 72 metal atoms that a learned potential quenched and r²SCAN relaxed. r²SCAN found the structures, and the hybrids are single points there. DD-PBE0 has 1/ε∞ of exact exchange, and HISS is a double range-separated hybrid. \"HSE06, relaxed\" is no single point, but has each structure converged again in HSE06. At each charge DFT relaxed starting structures about the site, and for a full shell that stayed there a learned potential proposed more. The lowest form at the site was taken, which needn't be the lowest in the cell. Where hops were searched, it then settled, step by step, into any lower minimum that it reaches with its electrons kept, either over less than 0.2 eV or, if that minimum is no hop away, by a way no higher than its lowest hop. Values are for the settled form unless they say otherwise. Only forms with the H on metal were searched, and a hydroxyl beside trapped electrons may lie lower. Further electrons count as the defect's if a metal within 4.2 Å of the H has a good share of them, so their trap may be a new bond beside it. Some starts at −1 moved metals or an O by 1 to 3 Å to make room for one, and how fast such a form arises is unknown. The learned potential followed up only the first round of those starts, and only where that gave a new or lower form. A formation energy has the Fermi level at the conduction edge, counts O from ½O₂ and H from ½H₂ at rest, and has Kumagai and Oba's correction for a charge's images. A level (q/q′) is the Fermi level at which those charges tie. Levels are counted from the same method's conduction edge in the perfect cell, with its atoms at rest, so a negative one is in the gap and a positive one in the band. A site that has no such form, as one that traps nothing, has no value. From each method's conduction edge, 29 levels lay on average 0.57 eV higher in r²SCAN than in the RPA with G₀W₀'s edge, and 0.40 higher in HSE06 (19 and 14% of G₀W₀'s gap). DD-PBE0's and HISS's differed from the RPA's by 2 and 5% of it (root mean squares), though their gaps are 17% wider. In a larger sample r²SCAN's offset from the RPA was about 60% greater in Ga₂O₃ than in In-rich films, and HSE06's 35% (from seven and eight levels), so both probably understate a fall in levels with Ga. Shallow forms may ionise in a larger cell, and are commonest in films with little Ga. We found no measured thermodynamic level or formation energy of this defect in an amorphous film, so those and their trends with composition are unchecked. In crystalline ZnO, r²SCAN makes H on an O site a shallow donor, as is observed. Five of hydrogen's harmonic wavenumbers in crystalline ZnO and In₂O₃ were 5.3% from measured ones in r²SCAN (root mean square, with the stretches' anharmonicity taken out), which just misses our bar of 5%. This defect's two were 8% low and 5% high. HSE06's gap of amorphous InGaZnO₄ is 21% under measured ones, and DD-PBE0's and HISS's are 8 to 9% over."], "members": [{"member": "cell 1, site 112 (In2GaZn)", "r²SCAN": 0.15, "HSE06": -0.09, "DD-PBE0": -0.44, "HISS": -0.5, "HSE06, relaxed": -0.07}, {"member": "cell 1, site 117 (In2Zn)", "r²SCAN": -0.31, "HSE06": -0.48, "DD-PBE0": -0.83, "HISS": -0.94, "HSE06, relaxed": -0.51}, {"member": "cell 1, site 143 (InZn2)", "r²SCAN": 0.11, "HSE06": 0.02, "DD-PBE0": -0.34, "HISS": -0.43, "HSE06, relaxed": 0.0}, {"member": "cell 2, site 126 (In2Zn2)", "r²SCAN": -0.57, "HSE06": -0.75, "DD-PBE0": -1.11, "HISS": -1.2, "HSE06, relaxed": -0.77}, {"member": "cell 2, site 161 (InGa2Zn)", "r²SCAN": -0.21, "HSE06": -0.39, "DD-PBE0": -0.75, "HISS": -0.84}, {"member": "cell 3, site 121 (In2Zn2)", "r²SCAN": -1.01, "HSE06": -1.28, "DD-PBE0": -1.64, "HISS": -1.76}, {"member": "cell 3, site 135 (In4)", "r²SCAN": 0.43, "HSE06": 0.34, "DD-PBE0": 0.0, "HISS": 0.09, "HSE06, relaxed": 0.33}, {"member": "cell 3, site 151 (In3)", "r²SCAN": -0.21, "HSE06": -0.35, "DD-PBE0": -0.71, "HISS": -0.77, "HSE06, relaxed": -0.34}, {"member": "cell 4, site 109 (GaZn3)", "r²SCAN": -0.16, "HSE06": -0.25, "DD-PBE0": -0.6, "HSE06, relaxed": -0.29}, {"member": "cell 4, site 84 (InGaZn2)", "r²SCAN": -0.05, "HSE06": -0.21, "DD-PBE0": -0.56, "HISS": -0.67, "HSE06, relaxed": -0.24}, {"member": "cell 5, site 106 (In2GaZn)", "r²SCAN": -0.2, "HSE06": -0.39, "DD-PBE0": -0.75, "HISS": -0.8, "HSE06, relaxed": -0.44}, {"member": "cell 5, site 154 (In3Zn)", "r²SCAN": 0.02, "HSE06": -0.14, "DD-PBE0": -0.5, "HISS": -0.55, "HSE06, relaxed": -0.19}, {"member": "cell 5, site 88 (InZn2)", "r²SCAN": -0.3, "HSE06": -0.35, "DD-PBE0": -0.7, "HISS": -0.65, "HSE06, relaxed": -0.37}, {"member": "cell 6, site 119 (In3Zn)", "r²SCAN": 0.35, "HSE06": 0.14, "DD-PBE0": -0.23, "HISS": -0.43, "HSE06, relaxed": 0.15}, {"member": "cell 6, site 136 (InZn3)", "r²SCAN": -0.58, "HSE06": -0.74, "DD-PBE0": -1.09, "HISS": -1.14, "HSE06, relaxed": -0.74}, {"member": "cell 7, site 161 (In2Zn2)", "r²SCAN": -0.17, "HSE06": -0.32, "DD-PBE0": -0.67, "HISS": -0.72, "HSE06, relaxed": -0.34}, {"member": "cell 7, site 72 (InGaZn)", "r²SCAN": -1.05, "HSE06": -1.2, "DD-PBE0": -1.57, "HISS": -1.75, "HSE06, relaxed": -1.23}, {"member": "cell 7, site 80 (GaZn2)", "r²SCAN": -0.35, "HSE06": -0.7, "DD-PBE0": -1.07, "HISS": -1.42, "HSE06, relaxed": -0.72}]}, {"quantity": "the barrier of the lowest hop found at charge +1 (from H on metal to a hydroxyl), in eV", "methods_and_checks": ["Plane-wave PAW DFT, in periodic amorphous cells of about 72 metal atoms that a learned potential quenched and r²SCAN relaxed. r²SCAN found the structures, and the hybrids are single points there. DD-PBE0 has 1/ε∞ of exact exchange, and HISS is a double range-separated hybrid. \"HSE06, relaxed\" is no single point, but has each structure converged again in HSE06. At each charge DFT relaxed starting structures about the site, and for a full shell that stayed there a learned potential proposed more. The lowest form at the site was taken, which needn't be the lowest in the cell. Where hops were searched, it then settled, step by step, into any lower minimum that it reaches with its electrons kept, either over less than 0.2 eV or, if that minimum is no hop away, by a way no higher than its lowest hop. Values are for the settled form unless they say otherwise. Only forms with the H on metal were searched, and a hydroxyl beside trapped electrons may lie lower. Further electrons count as the defect's if a metal within 4.2 Å of the H has a good share of them, so their trap may be a new bond beside it. Some starts at −1 moved metals or an O by 1 to 3 Å to make room for one, and how fast such a form arises is unknown. The learned potential followed up only the first round of those starts, and only where that gave a new or lower form. A hop moves an O or H by over 1.5 Å to another site, or changes what an H is bonded to. It keeps any trapped electrons at every minimum and saddle on its way, and in r²SCAN has a barrier back of at least 0.15 eV. Its barrier is r²SCAN's highest saddle over the start, with no zero-point energy or correction for images. Where it has several, those within 0.1 eV of that one were tested too, and some lower ones, as where its prefactor is large. Its rate adds the waiting time over any of them that lengthens the wait by a quarter or more in some method. An untested one may still be the slowest. A rate is along that one way, and counts no time in any minimum but the start. A hop's end may fall further. A single hop may be undone, so these aren't the activation energies of diffusion. A hop is a site's lowest of its sort in r²SCAN, even where the defect would sooner ionise. A site has no value where none of that sort was converged, and may have none where its search suggests a lower one, so those that have one needn't be typical. Nor has it one in a method in which the hop is shallow, with a filled level at its start or a counted saddle over the conduction edge or within 0.3 eV of it. Against the RPA at the same structures, 36 barriers of defects with H were on average 12% lower in r²SCAN, and 7 to 8% in HSE06 and DD-PBE0, while HISS's scattered by 12%. For 24 of bare vacancies, the root mean square difference was 5% in HSE06 and DD-PBE0, 10% in r²SCAN and 14% in HISS. Converged again in cells eight times as large, in r²SCAN at the lower cutoff, 61 barriers moved by 0.10 eV (root mean square; 12% of their mean), and most where the defect rearranges the film widely. Nine more had saddles whose filled level lay over r²SCAN's conduction edge or within 0.3 eV of it, and at least four of those ionised. Even with their electrons kept at the defect, the nine fell by 25% on average (17% in HSE06 at those structures), and two by over 75%. We found no measured barrier or rate that is known to be this defect's, so these values are unchecked. Models of films' anneals and transistors' drift that were built on like calculations have missed their tests against measurements."], "members": [{"member": "cell 1, site 112 (In2GaZn)", "r²SCAN": 0.65, "HSE06": 0.67, "DD-PBE0": 0.67, "HISS": 0.71, "HSE06, relaxed": 0.67}, {"member": "cell 1, site 117 (In2Zn)", "r²SCAN": 1.26, "HSE06": 1.32, "DD-PBE0": 1.34, "HISS": 1.54, "HSE06, relaxed": 1.32}, {"member": "cell 1, site 143 (InZn2)", "r²SCAN": 1.25, "HSE06": 1.52, "DD-PBE0": 1.57, "HISS": 1.99, "HSE06, relaxed": 1.52}, {"member": "cell 2, site 126 (In2Zn2)", "r²SCAN": 1.05, "HSE06": 1.11, "DD-PBE0": 1.13, "HISS": 1.35, "HSE06, relaxed": 1.11}, {"member": "cell 2, site 155 (InGaZn2)", "r²SCAN": 0.69, "HSE06": 0.69, "DD-PBE0": 0.71, "HSE06, relaxed": 0.7}, {"member": "cell 2, site 161 (InGa2Zn)", "r²SCAN": 0.94, "HSE06": 1.04, "DD-PBE0": 1.08, "HISS": 1.34, "HSE06, relaxed": 1.05}, {"member": "cell 3, site 121 (In2Zn2)", "r²SCAN": 1.19, "HSE06": 1.24, "DD-PBE0": 1.26, "HISS": 1.44, "HSE06, relaxed": 1.25}, {"member": "cell 3, site 151 (In3)", "r²SCAN": 1.11, "HSE06": 1.16, "DD-PBE0": 1.18, "HISS": 1.37, "HSE06, relaxed": 1.16}, {"member": "cell 4, site 109 (GaZn3)", "r²SCAN": 1.46, "HSE06": 1.53, "DD-PBE0": 1.55, "HISS": 1.71, "HSE06, relaxed": 1.53}, {"member": "cell 4, site 117 (In2Zn2)", "note": "Its defect led to a lower form of the cell.", "r²SCAN": 0.89, "HSE06": 0.9, "DD-PBE0": 0.92, "HISS": 1.12, "HSE06, relaxed": 0.91}, {"member": "cell 4, site 84 (InGaZn2)", "note": "In r²SCAN it would probably ionise first.", "r²SCAN": 1.56, "HSE06": 1.67, "DD-PBE0": 1.69, "HISS": 1.87, "HSE06, relaxed": 1.67}, {"member": "cell 5, site 106 (In2GaZn)", "r²SCAN": 1.47, "HSE06": 1.55, "DD-PBE0": 1.57, "HISS": 1.78, "HSE06, relaxed": 1.54}, {"member": "cell 5, site 154 (In3Zn)", "r²SCAN": 1.5, "HSE06": 1.6, "DD-PBE0": 1.65, "HISS": 1.99, "HSE06, relaxed": 1.61}, {"member": "cell 5, site 88 (InZn2)", "r²SCAN": 1.37, "HSE06": 1.43, "DD-PBE0": 1.44, "HISS": 1.59, "HSE06, relaxed": 1.43}, {"member": "cell 6, site 119 (In3Zn)", "r²SCAN": 0.99, "HSE06": 1.01, "DD-PBE0": 1.03, "HISS": 1.17, "HSE06, relaxed": 1.0}, {"member": "cell 6, site 121 (In2Ga)", "note": "In r²SCAN it would probably ionise first.", "r²SCAN": 1.22, "HSE06": 1.35, "DD-PBE0": 1.36, "HISS": 1.41, "HSE06, relaxed": 1.35}, {"member": "cell 6, site 136 (InZn3)", "note": "Its own metals are In3Zn2. In r²SCAN it would probably ionise first.", "r²SCAN": 1.56, "HSE06": 1.77, "DD-PBE0": 1.81, "HISS": 2.22, "HSE06, relaxed": 1.78}, {"member": "cell 7, site 161 (In2Zn2)", "note": "In r²SCAN it would probably ionise first.", "r²SCAN": 1.63, "HSE06": 1.61, "DD-PBE0": 1.62, "HISS": 1.7, "HSE06, relaxed": 1.62}, {"member": "cell 7, site 72 (InGaZn)", "note": "In r²SCAN it would probably ionise first.", "r²SCAN": 1.55, "HSE06": 1.56, "DD-PBE0": 1.58, "HISS": 1.73, "HSE06, relaxed": 1.54}, {"member": "cell 7, site 80 (GaZn2)", "r²SCAN": 0.96, "HSE06": 1.07, "HISS": 1.37, "HSE06, relaxed": 1.08}]}, {"quantity": "the barrier of the lowest hop found at charge +1 (H moves among the metals), in eV", "methods_and_checks": ["Plane-wave PAW DFT, in periodic amorphous cells of about 72 metal atoms that a learned potential quenched and r²SCAN relaxed. r²SCAN found the structures, and the hybrids are single points there. DD-PBE0 has 1/ε∞ of exact exchange, and HISS is a double range-separated hybrid. \"HSE06, relaxed\" is no single point, but has each structure converged again in HSE06. At each charge DFT relaxed starting structures about the site, and for a full shell that stayed there a learned potential proposed more. The lowest form at the site was taken, which needn't be the lowest in the cell. Where hops were searched, it then settled, step by step, into any lower minimum that it reaches with its electrons kept, either over less than 0.2 eV or, if that minimum is no hop away, by a way no higher than its lowest hop. Values are for the settled form unless they say otherwise. Only forms with the H on metal were searched, and a hydroxyl beside trapped electrons may lie lower. Further electrons count as the defect's if a metal within 4.2 Å of the H has a good share of them, so their trap may be a new bond beside it. Some starts at −1 moved metals or an O by 1 to 3 Å to make room for one, and how fast such a form arises is unknown. The learned potential followed up only the first round of those starts, and only where that gave a new or lower form. A hop moves an O or H by over 1.5 Å to another site, or changes what an H is bonded to. It keeps any trapped electrons at every minimum and saddle on its way, and in r²SCAN has a barrier back of at least 0.15 eV. Its barrier is r²SCAN's highest saddle over the start, with no zero-point energy or correction for images. Where it has several, those within 0.1 eV of that one were tested too, and some lower ones, as where its prefactor is large. Its rate adds the waiting time over any of them that lengthens the wait by a quarter or more in some method. An untested one may still be the slowest. A rate is along that one way, and counts no time in any minimum but the start. A hop's end may fall further. A single hop may be undone, so these aren't the activation energies of diffusion. A hop is a site's lowest of its sort in r²SCAN, even where the defect would sooner ionise. A site has no value where none of that sort was converged, and may have none where its search suggests a lower one, so those that have one needn't be typical. Nor has it one in a method in which the hop is shallow, with a filled level at its start or a counted saddle over the conduction edge or within 0.3 eV of it. Against the RPA at the same structures, 36 barriers of defects with H were on average 12% lower in r²SCAN, and 7 to 8% in HSE06 and DD-PBE0, while HISS's scattered by 12%. For 24 of bare vacancies, the root mean square difference was 5% in HSE06 and DD-PBE0, 10% in r²SCAN and 14% in HISS. Converged again in cells eight times as large, in r²SCAN at the lower cutoff, 61 barriers moved by 0.10 eV (root mean square; 12% of their mean), and most where the defect rearranges the film widely. Nine more had saddles whose filled level lay over r²SCAN's conduction edge or within 0.3 eV of it, and at least four of those ionised. Even with their electrons kept at the defect, the nine fell by 25% on average (17% in HSE06 at those structures), and two by over 75%. We found no measured barrier or rate that is known to be this defect's, so these values are unchecked. Models of films' anneals and transistors' drift that were built on like calculations have missed their tests against measurements."], "members": [{"member": "cell 1, site 112 (In2GaZn)", "r²SCAN": 1.3, "HSE06": 1.44, "DD-PBE0": 1.46, "HISS": 1.64, "HSE06, relaxed": 1.44}, {"member": "cell 1, site 117 (In2Zn)", "r²SCAN": 2.39, "HSE06": 2.49, "DD-PBE0": 2.51, "HISS": 2.75, "HSE06, relaxed": 2.48}, {"member": "cell 1, site 143 (InZn2)", "r²SCAN": 0.33, "HSE06": 0.29, "DD-PBE0": 0.3, "HISS": 0.35, "HSE06, relaxed": 0.29}, {"member": "cell 2, site 126 (In2Zn2)", "r²SCAN": 2.37, "HSE06": 2.43, "DD-PBE0": 2.44, "HISS": 2.56, "HSE06, relaxed": 2.43}, {"member": "cell 2, site 155 (InGaZn2)", "r²SCAN": 0.39, "HSE06": 0.42, "DD-PBE0": 0.42, "HISS": 0.51, "HSE06, relaxed": 0.43}, {"member": "cell 2, site 161 (InGa2Zn)", "r²SCAN": 0.65, "HSE06": 0.66, "DD-PBE0": 0.67, "HISS": 0.69}, {"member": "cell 3, site 121 (In2Zn2)", "r²SCAN": 2.23, "HSE06": 2.38, "DD-PBE0": 2.4, "HISS": 2.64, "HSE06, relaxed": 2.4}, {"member": "cell 3, site 151 (In3)", "r²SCAN": 2.44, "HSE06": 2.54, "DD-PBE0": 2.56, "HISS": 2.81, "HSE06, relaxed": 2.52}, {"member": "cell 4, site 109 (GaZn3)", "r²SCAN": 1.26, "DD-PBE0": 1.3, "HISS": 1.44, "HSE06, relaxed": 1.3}, {"member": "cell 4, site 117 (In2Zn2)", "note": "Its defect led to a lower form of the cell.", "r²SCAN": 2.35, "HSE06": 2.53, "DD-PBE0": 2.56, "HISS": 2.94, "HSE06, relaxed": 2.51}, {"member": "cell 4, site 84 (InGaZn2)", "note": "In r²SCAN it would probably ionise first.", "r²SCAN": 2.31, "HSE06": 2.39, "DD-PBE0": 2.4, "HISS": 2.51, "HSE06, relaxed": 2.39}, {"member": "cell 5, site 106 (In2GaZn)", "r²SCAN": 0.71, "DD-PBE0": 0.8, "HISS": 0.92, "HSE06, relaxed": 0.78}, {"member": "cell 5, site 154 (In3Zn)", "r²SCAN": 1.13, "HSE06": 1.19, "DD-PBE0": 1.2, "HISS": 1.28, "HSE06, relaxed": 1.2}, {"member": "cell 6, site 119 (In3Zn)", "r²SCAN": 2.26, "HSE06": 2.44, "DD-PBE0": 2.47, "HISS": 2.77, "HSE06, relaxed": 2.43}, {"member": "cell 6, site 121 (In2Ga)", "note": "In r²SCAN it would probably ionise first.", "r²SCAN": 1.53, "HSE06": 1.5, "DD-PBE0": 1.49, "HISS": 1.35, "HSE06, relaxed": 1.49}, {"member": "cell 6, site 136 (InZn3)", "note": "Its own metals are In3Zn2. In r²SCAN it would probably ionise first.", "r²SCAN": 0.88, "HSE06": 0.97, "DD-PBE0": 0.98, "HISS": 1.11, "HSE06, relaxed": 0.97}, {"member": "cell 7, site 161 (In2Zn2)", "note": "In r²SCAN it would probably ionise first.", "r²SCAN": 2.46, "HSE06": 2.46, "DD-PBE0": 2.46, "HISS": 2.45, "HSE06, relaxed": 2.46}, {"member": "cell 7, site 72 (InGaZn)", "note": "In r²SCAN it would probably ionise first.", "r²SCAN": 2.45, "HSE06": 2.51, "DD-PBE0": 2.53, "HISS": 2.73, "HSE06, relaxed": 2.51}, {"member": "cell 7, site 80 (GaZn2)", "r²SCAN": 1.6, "HSE06": 1.46, "DD-PBE0": 1.45, "HSE06, relaxed": 1.45}]}]}